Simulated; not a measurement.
{"formula": "BaSrO2", "space_group": "R-3m", "property": "point defect", "of": {"defect": "interstitial Sr"}, "method": {"name": "r²SCAN supercell at one k-point, searched from several starting structures in PBEsol, relaxed in VASP, given its energies by single points in our DFT code, corrected for its size, and set against HSE06's band edges", "program": "VASP 6.6.1 for the supercells' structures, with our DFT code for their energies, our DFT code for the band edges and the permittivity, and pydefect 0.10.1 for the correction", "known_error": "This sort of defect wasn't checked systematically, but donors' levels deeper than 0.1 eV were 0.4 eV from measured ones on average, and anion vacancies' 0.6 eV; formation energies were 0.5 eV off for Schottky and Frenkel pairs, nearly all in halides, and a like calculation of neutral oxygen vacancies was 0.8 eV off. All those tests but the oxygen vacancies' had VASP's energies for the supercells, and not our DFT code's. The cells weren't relaxed again in our DFT code, which would usually change the energies only slightly."}, "notes": ["Charges from +2 to 0 were calculated, in a supercell of 48 atoms whose images lie 10.0 Å apart. There, at one mean-value k-point, away from Γ, VASP relaxed six defect structures with PBEsol, and then, with r²SCAN, the best at each charge that the defect held. A relaxation stops, often at its first step in the second functional, once it is predicted to gain under 4 meV more in the first or 8 meV in the second, and that gain is counted. One that runs out of steps may have up to 50 meV left. The size correction (after Kumagai and Oba) uses a static permittivity of 28 to 29 by axis.", "Only its likeliest places were calculated, so a lower one may have been missed. Only the nearest neighbours are listed, so longer bonds may be left out. HSE06 often makes so wide a gap too narrow, by a few tenths of an eV or, in the widest, by over 2 eV, so levels may lie further from one edge or both than is given, and one just inside the true gap may be missed. The edges' error also passes into the formation energies of charged states, and of those with a shallow or localised carrier.", "The remaining notes are on the crystal's structure and ground state.", "The gap in r²SCAN is typically 20 to 30% too narrow, by our tests."], "caution": "Some of these results are doubtful; see the notes after them.", "values": {"host_band_gap_eV": 4.0, "stable_charges": [2, 1, 0], "further_charges_may_be_stable": true, "transition_levels": [{"charges": "+2/+1", "above_valence_band_eV": 3.97, "below_conduction_band_eV": 0.03, "kind": "shallow donor"}, {"charges": "+1/0", "above_valence_band_eV": 3.99, "below_conduction_band_eV": 0.01, "kind": "shallow donor"}], "formation_energy_with_fermi_level_at_valence_band_top_eV": {"+2": -2.69, "+1": 1.28, "0": 5.27}, "formation_energy_with_fermi_level_in_mid_gap_eV": 1.31, "growth_for_these_energies": {"favours_the_defect": "most", "chemical_potentials_from_elements_at_0_K_eV": {"Sr": -0.49}, "in_equilibrium_with": ["the phases into which the crystal would decompose, in its place", "solid BaO from the Materials Project", "solid SrO from the Materials Project", "solid Ba₂O from our own calculations"]}, "opposite_growth": {"chemical_potentials_from_elements_at_0_K_eV": {"Sr": -4.85}, "in_equilibrium_with": ["the phases into which the crystal would decompose, in its place", "O₂ gas at 1000 K and 1 bar", "solid SrO from the Materials Project"], "adds_to_formation_energy_eV": 4.36}}, "structure": {"cell": {"a": 3.775, "c": 18.621}, "sites": [["Ba", "3a", 0, 0, 0], ["Sr", "3b", 0, 0, 0.5], ["O", "6c", 0, 0, 0.2448]], "relaxed_in": "r²SCAN", "starting_structure": "a calculated one from the Materials Project"}, "ground_state": {"method": "r²SCAN", "program": "our DFT code", "energy_above_hull_meV_per_atom": 23, "magnetic_order": "none"}, "notes_on_the_results": {"notes": ["Aligned by the mean electrostatic potential, HSE06's valence-band top lies 0.74 eV below r²SCAN's, and its conduction-band bottom 0.32 eV above r²SCAN's, whose gap is 2.94 eV with the supercell's settings. Unless it is said below, a deep level stays put while those edges move, so its depth changes by that edge's shift.", "The formation energies and levels are from single points in our DFT code with r²SCAN, at the same k-point, on the structures that VASP relaxed: the perfect cell's and the defect's at a charge of +2. The elements' energies are our DFT code's too, as the chemical potentials are. The structures, the spins, the orbitals that decide which states count and the band masses are VASP's. So are r²SCAN's own gap and band edges above.", "The level (+2/+1) is shallow: no deeper state of its electron was found by a search that began in PBEsol, and a hydrogen-like model with a calculated band mass of 0.5 free-electron masses binds it by roughly 0.033 eV. The level (+1/0) is shallow: no deeper state of its electron was found by a search that began in PBEsol, and a hydrogen-like model with a calculated band mass of 0.5 free-electron masses binds it by under 0.01 eV.", "At a charge of +2, it has 4 O at 2.30 Å.", "These energies put the crystal 23 meV per atom above its competing phases of other formulas, which is within the functional's error, so it is taken as level with them, which narrows the chemical potentials' range or fixes them. From its element at 0 K, whatever else that would form, it costs 0.49 eV less.", "No run was made at a negative charge, since the search stops where PBEsol shows no level of the defect's own for more electrons, so such a state isn't ruled out.", "O₂ is taken as no richer than at 1000 K and 1 bar, and all else is at 0 K. With the Fermi level less than 1.34 eV above the valence-band top its energy is below zero, so it would form until it had pushed the Fermi level back.", "The remaining notes are on the crystal's structure and ground state.", "Learned potentials relaxed some other structures of this formula and put them higher, and DFT didn't calculate them, so one may still be lower."]}, "run_times": {"this_property": ["Our DFT code, r²SCAN single point, 3 runs: from 3 s (4 atoms, 108 k-points) to 35 s (48 atoms, 1 k-point) on 4 vCPUs (Intel Xeon), summing to 54 s.", "Our DFT code, HSE06 single point (4 atoms, 64 k-points): 4 s on 16 vCPUs (AMD EPYC).", "Our DFT code, r²SCAN single point with band energies (4 atoms, 256 k-points, bands at 4 k-points): 4 s on 4 vCPUs (AMD EPYC 9R45).", "Our DFT code, r²SCAN DFPT Γ-point phonons, permittivity and Born charges with their ground state (4 atoms, 108 k-points, further k-points of its own for the field's response): 30 s on 4 vCPUs (Intel Xeon Platinum 8259CL).", "pydefect, finite-size charge corrections, 5 runs: 2 to 3 s each on 4 vCPUs (AMD EPYC), summing to 13 s.", "Its runs, timed or not, include those on the perfect crystal, and any on an element, but not those behind its hull of competing phases."]}}